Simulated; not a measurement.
{"series": "The residual resistivity of Al3Sc (L12) with Mo on sites of Sc", "what_changes": "their number", "about": "These values are gathered from the members' own records, and the series may have further members that aren't given here. A pair of members is compared in the methods that have both. The methods disagree on it if two put it in opposite orders, each by more than any stated margin, and it's otherwise too close to tell if one is within that margin. Signs are counted likewise. A percentage is null where the mean size is within the margin. Agreement between methods doesn't show that they're right.", "quantities": [{"quantity": "the residual resistivity, in µΩ·cm", "methods_and_checks": ["The Kubo–Greenwood formula on plane-wave DFT in VASP, with our own extrapolation from an added scattering rate η to none, in three random supercells of about 200 sites, with their atoms at rest after relaxations by a learned potential and then PBEsol. The cells' scatter leaves a value unsure by several per cent or more, in all the methods alike, so close members' order is unsure. We didn't calculate whether a crystal would hold so much disorder. We compared about 680 of our results with about 3 defects for each 100 sites, in PBEsol, with the dilute limit by another method and program, which they needn't match exactly. In hosts with ample carriers, about 530 defects with no spin gave a median of 0.99 times that limit, with four fifths between 0.78 and 1.22 times, and all between 0.3 and 2.5. Another 70 weak scatterers, whose limit is under 5 µΩ·cm, gave 0.8 to 2.3 times, and 34 that were run with spin 0.2 to 1.9. In semimetals and other hosts with few carriers, 46 gave 0.1 to 3.3 times. That leaves out the cases that we call unresolved and ten whose guests lay in another place, and no larger amount was compared. The functionals share these errors, so their spread is no bound on them. This method narrowly passed its lab check on crystals. r²SCAN (or PBEsol, for three with moments) was off by a factor of 1.32 on average, where our limit for passing is 1.35, against the measured residual resistivities of 21 crystals with 2 to 26% of vacancies or solutes. It gave 0.6 to 1.3 times the measured value, but 3.5 times for one nitride whose perfect crystal is unstable. It put in the right order all ten pairs that differ only in amount, and whose measured values differ by over 20%. None had interstitials or exchanged atoms, and none was of NiAl, TiN, Ru, Mo, Rh or Ir."], "members": [{"member": "2.9 for each 100 of all its sites, which is 12% of its Sc sites", "r²SCAN": 39.9, "PBEsol": 38.4, "LDA": 37.9}, {"member": "5.8 for each 100 of all its sites, which is 23% of its Sc sites", "r²SCAN": 83.6, "PBEsol": 78.6, "LDA": 77.7}, {"member": "12.0 for each 100 of all its sites, which is 48% of its Sc sites", "r²SCAN": 120.0, "PBEsol": 114.0, "LDA": 113.0}], "agreement": {"margin": 2.0, "all methods": {"on_each_member's_sign": {"agree": 3, "disagree": 0}, "on_each_pair's_order": {"agree": 3, "disagree": 0}}, "PBEsol against r²SCAN": {"on_each_member's_sign": {"agree": 3, "disagree": 0}, "on_each_pair's_order": {"agree": 3, "disagree": 0}, "mean_difference": -4.17, "mean_absolute_difference_as_percent_of_the_mean_size": 5.1, "mean_absolute_difference_in_changes_between_members_as_percent_of_their_mean_size": 5.6}, "LDA against r²SCAN": {"on_each_member's_sign": {"agree": 3, "disagree": 0}, "on_each_pair's_order": {"agree": 3, "disagree": 0}, "mean_difference": -4.97, "mean_absolute_difference_as_percent_of_the_mean_size": 6.1, "mean_absolute_difference_in_changes_between_members_as_percent_of_their_mean_size": 6.2}}}]}